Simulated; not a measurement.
{"formula": "Ba3Cu2As4", "space_group": "C2/m", "property": "surface energy and work function", "of": {"face": "(1 0 0)", "terminations": ["As, with Cu at 0.51 Å beneath it as cut", "Ba, with As at 1.07 Å beneath it as cut"]}, "method": {"name": "r²SCAN+rVV10 on a slab", "program": "dft", "known_error": "In our r²SCAN tests, work functions were 0.2 eV too low on average and up to 0.7 (37 faces of 16 crystals), and five elements' mean surface energies within 21% of measurement; compounds' are untested."}, "notes": ["The surface stress is rough: in our test on one face of a metal, it went from 0.8 to 1.9 N/m with the mesh and the thickness.", "The cut breaks 20.4 Ba–As (3.26 to 3.53 Å) bonds per nm², for the two new faces together.", "The slab's two sides differ, so its energy and stress are their means, and any pair of numbers is in the order of the terminations.", "The slab is bare and stoichiometric. A learned potential (PET-OMat) chose its cut and starting positions, from which r²SCAN+rVV10 relaxed it, with its middle held. A reconstruction may have been missed, and no other thickness was tried."], "caution": "The crystal's structure or ground state is in some doubt; see the notes after the results.", "structure": {"cell": {"a": 12.22, "b": 4.283, "c": 9.177, "beta": 100.45}, "sites": [["Ba", "2a", 0, 0, 0], ["Ba", "4i", 0.3614, 0, 0.3449], ["Cu", "4i", 0.3683, 0, 0.729], ["As", "4i", 0.0895, 0, 0.3575], ["As", "4i", 0.277, 0, 0.9374]], "relaxed_in": "r²SCAN+rVV10", "starting_structure": "a calculated one from the Alexandria database", "slab": {"atoms": 27, "thickness_A": 18.0, "surface_cell": {"a": 4.28, "b": 9.18, "gamma": 90.0}}}, "values": {"mean_surface_energy_J_per_m2": 0.96, "work_function_eV": [4.16, 2.56], "mean_tensile_surface_stress_averaged_over_directions_N_per_m": 0.6, "outer_atoms_move_out_from_slab_middle_A": [{"As": -0.18}, {"Ba": -0.23}]}, "ground_state": {"method": "r²SCAN+rVV10", "program": "dft", "energy_above_hull_meV_per_atom": 14, "magnetic_order": "none"}, "notes_on_the_results": {"notes": ["Another cut of this face gives 0.84 J/m².", "The remaining notes are on the crystal's structure and ground state.", "The ground state's bands, in r²SCAN+rVV10, touch or overlap only slightly, and that functional can close a real gap."]}, "run_times": {"this_property": ["The learned potential PET-OMat, first guess at the structure, which DFT may not use (9 atoms): 7 s on 4 vCPUs (Intel Xeon).", "The learned potential PET-OMat, screening and relaxations of candidate slabs, 3 runs (at most 112 atoms): from 29 s (1 face) to 3.4 min (15 faces) on 16 vCPUs, summing to 4.4 min.", "r²SCAN+rVV10 relaxation in a fixed cell, 4 runs (cell with vacuum): from 29 s (18 atoms, 81 k-points, 5 steps) to 2.2 min (27 atoms, 36 k-points, 6 steps) on 16 vCPUs, summing to 4.8 min.", "r²SCAN+rVV10 single point, 8 runs: from 19 s (9 atoms, 1,352 k-points) to 2.7 min (54 atoms, 42 k-points, cell with vacuum) on 16 vCPUs, summing to 12 min.", "Together these used 5.7 vCPU-hours.", "These runs were for 4 cuts of its faces together."]}}